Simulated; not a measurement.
{"formula": "Sm3Au3Bi4", "space_group": "I-43d", "property": "point defect", "of": {"defect": "interstitial Au"}, "method": {"name": "HSE06 supercell at one k-point, with the atoms held where r²SCAN+rVV10 left them after a search in PBEsol, and corrected for its size", "program": "VASP 6.6.1, with our DFT code for the band gap and the permittivities, and pydefect 0.10.1 for the correction"}, "notes": ["Charges from +3 to −1 were calculated, in a supercell of 60 atoms whose images lie 10.1 Å apart. There, at one mean-value k-point, away from Γ, VASP relaxed nine defect structures with PBEsol, and then, with r²SCAN+rVV10, the best at each charge that the defect held. A relaxation stops, often at its first step in the second functional, once it is predicted to gain under 4 meV more in the first or 8 meV in the second, and that gain is counted. One that runs out of steps may have up to 50 meV left. The size correction (after Kumagai and Oba) uses a static permittivity of 36.", "Where Au has a partly filled d or f shell, its levels are less sure, since its structures and spins come from semilocal functionals, and a hybrid too can misplace such a shell.", "Only its likeliest places were calculated, so a lower one may have been missed. Only the nearest neighbours are listed, so longer bonds may be left out.", "A shallow level's depth isn't the hybrid's own, since the model takes its mass and permittivity from the study in r²SCAN.", "The remaining notes are on the crystal's structure and ground state.", "Sm is calculated as trivalent, with its 4f electrons held in the core, so their moment and levels are left out. Its PAW file is pslibrary's, regenerated with an added f projector that was set by agreement with VASP.", "Sm's empty 4f level may really lie below the conduction band, and narrow the gap.", "Without spin–orbit coupling, the gap in r²SCAN+rVV10 of a compound of Pb, Bi or Po can be far wider than the real one, as it is in PbTe and Bi₂Te₃."], "caution": "The crystal's structure or ground state is in some doubt; see the notes after the results.", "values": {"host_band_gap_eV": 0.77, "stable_charges": [1, 0], "transition_levels": [{"charges": "+1/0", "above_valence_band_eV": 0.77, "below_conduction_band_eV": 0.0, "kind": "shallow donor"}]}, "structure": {"cell": {"a": 10.136}, "sites": [["Sm", "12a", 0.375, 0, 0.25], ["Au", "12b", 0.875, 0, 0.25], ["Bi", "16c", 0.0896, 0.0896, 0.0896]], "relaxed_in": "r²SCAN+rVV10", "starting_structure": "a calculated one from the Materials Project"}, "ground_state": {"method": "r²SCAN+rVV10", "program": "our DFT code", "energy_above_hull_meV_per_atom": 0, "magnetic_order_without_4f_moments": "none"}, "notes_on_the_results": {"notes": ["VASP then ran HSE06 on two of the defect's structures and on the perfect cell, with the atoms held. Those are the states that were stable in r²SCAN or might become so, with any other spin that lay lowest in PBEsol but that neither of the two could hold, and the hybrid hasn't tested any other charge. The valence-band top is the perfect cell's highest level, moved by r²SCAN's step from its k-point to the true top, and the gap of 0.8 eV is HSE06's by our DFT code. Spin–orbit coupling is left out, and may narrow that gap by up to about 1 eV. The 4f electrons of Sm are held in the core, so any band edge, level or trapping that they would bring is left out.", "As the Fermi level rises through the gap, the defect's charge goes from +1 to 0. (+1/0) is shallow: no deeper state of its electron was found, and a hydrogen-like model with a calculated band mass of 0.2 free-electron masses binds it by under 0.01 eV. No negative state was found to be stable in the gap.", "Counting from the valence-band top, the study from r²SCAN+rVV10's energies, in the same gap, has (+1/0) shallow, under 0.01 eV from the conduction-band bottom by a hydrogen-like model.", "At a charge of +1, it has 2 Bi at 2.68 to 2.72 Å, 3 Sm at 2.93 Å and 3 Au at 2.97 Å.", "The remaining notes are on the crystal's structure and ground state.", "A further run in VASP shows that spin–orbit coupling may open, close or invert a gap in the ground state."], "on_the_method": {"known_error": "This sort of defect wasn't checked systematically, but donors' levels deeper than 0.1 eV were 0.3 eV from measured ones on average, and anion vacancies' 0.5 eV."}}, "run_times": {"this_property": ["Our DFT code, r²SCAN single point, 2 runs (20 atoms): 16 s (3×3×3 k-mesh) and 39 s (5×5×5 k-mesh) on 4 vCPUs (Intel Xeon).", "Our DFT code, r²SCAN single point with band energies, 2 runs (20 atoms, 4×4×4 k-mesh): 16 s (bands at 20 k-points) and 30 s (bands at 19 k-points) on 16 vCPUs (Intel Xeon).", "Our DFT code, r²SCAN single point with band energies (20 atoms, 32 k-points, bands at 4 k-points): 34 s on 4 vCPUs (Intel Xeon).", "Our DFT code, HSE06 single point with band energies (20 atoms, 3×3×3 k-mesh, bands at 1 k-point): 1.7 min on 16 vCPUs (AMD EPYC).", "Our DFT code, r²SCAN DFPT Γ-point phonons, permittivity and Born charges with their ground state (20 atoms, 5×5×5 k-mesh, 10×10×10 k-mesh for the field's response in a reduced basis): 19 min on 32 vCPUs (Intel Xeon).", "pydefect, finite-size charge corrections, 10 runs: 2 to 3 s each on 4 vCPUs (AMD EPYC), summing to 27 s.", "Its runs, timed or not, include those on the perfect crystal, and the semilocal search for the defect's structures."]}}